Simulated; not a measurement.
{"formula": "BaSrPtAu", "space_group": "P3m1", "property": "plasma frequency and Fermi velocity", "method": {"name": "r²SCAN", "program": "The DFT code and BoltzTraP2 26.3.1", "known_error": "In our tests on 28 metals, its plasma frequencies missed the measured ones by 13% in the median and were mostly too high, most of all in the magnets Fe and FeSn, at 1.7 and 2.6 times the measured."}, "notes": ["BoltzTraP2 interpolated the bands from 485 irreducible k-points. The sums over the Fermi surface are at 300 K, without spin–orbit coupling. The plasma frequency is Drude's, unscreened. All electrons are taken to have one mean free path λ, which isn't calculated. Correlations that make electrons heavier are left out."], "values": {"plasma_frequency_eV": 4.2, "rms_fermi_velocity_1e5_m_per_s": 7.19, "resistivity_times_mean_free_path_1e-16_ohm_m2": 21.5, "lowest_plasma_frequency_eV": 2.66, "highest_plasma_frequency_eV": 6.23, "resistivity_times_mean_free_path_along_best_axis_1e-16_ohm_m2": 11.0, "resistivity_times_mean_free_path_along_worst_axis_1e-16_ohm_m2": 40.9}, "structure": {"cell": {"a": 5.077, "c": 5.518}, "sites": [["Ba", "1a", 0, 0, 0], ["Sr", "1b", "1/3", "2/3", 0.4659], ["Pt", "1c", "2/3", "1/3", 0.2359], ["Au", "1c", "2/3", "1/3", 0.728]], "relaxed_in": "r²SCAN", "starting_structure": "a calculated one from the Alexandria database"}, "ground_state": {"method": "r²SCAN", "program": "dft", "energy_above_hull_meV_per_atom": 43, "magnetic_order": "none"}, "notes_on_the_results": {"notes": ["The plasma frequency is 2.66 eV in the ab plane and 6.23 along c, with a root mean square of 4.20. On their own k-mesh, these sums have 0.40 states per eV and atom at the Fermi level.", "The resistivity times λ is 40.9 × 10⁻¹⁶ Ω m² in the ab plane and 11.0 along c, with a harmonic mean of 21.5."]}, "run_times": {"this_property": ["r²SCAN single point with band energies, 4 runs (4 atoms, 448 k-points): from 17 s (bands at 88 k-points) to 38 s (bands at 320 k-points) on 4 vCPUs (AMD EPYC), summing to 1.7 min.", "r²SCAN single point with band energies (4 atoms, 448 k-points, bands at 485 k-points): 10 s on 16 vCPUs (AMD EPYC).", "BoltzTraP2, band interpolation and Boltzmann transport, 3 runs (4 atoms, 3 bands): from 5 s (88 irreducible k-points) to 8 s (485 irreducible k-points) on 4 vCPUs (AMD EPYC), summing to 19 s.", "Together these used 11 vCPU-minutes."]}}